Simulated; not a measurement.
{"formula": "La4IrTe2Se", "space_group": "P2/m", "property": "optical response and colour of a metal", "method": {"name": "r²SCAN+rVV10", "program": "dft", "known_error": "In our tests on 21 metals, its reflectance near 633 nm missed the measured one by 4 percentage points in the median, but by 19 to 28 in copper, TiN and AuAl₂, and in an earlier test by 38 in VN."}, "notes": ["The spectrum is that of independent particles, without local fields or spin–orbit coupling. The free electrons' damping isn't calculated, but taken as 0.1 eV. The transitions between bands are smeared by 0.1 eV, and their lifetimes, which would smooth peaks and dips, are left out.", "A reflectance is a flat surface's at normal incidence, and the colour is that of its mirror reflection in daylight. They and ε are means over polarisations. The film is free-standing and has that mean ε, and the sunlight is AM1.5G. The sphere is far smaller than the wavelength, and a value for a range is a mean over photon energy.", "r²SCAN+rVV10 misplaces the f levels of La, so the transitions from or to them are unreliable.", "The lowest plasmon is taken as the first energy at which ε₁ rises through zero with an ε₂ under 2, or under 5 if that zero is sharp. The strongest peak of energy loss can lie far higher. Over 8 eV ε₁ often grazes zero, so the plasmon can be many eV wide, and another zero could have counted. Its energy hasn't been tested against measurement."], "structure": {"cell": {"a": 7.733, "b": 4.303, "c": 7.883, "beta": 109.33}, "sites": [["La", "2m", 0.2522, 0, 0.7715], ["La", "2n", 0.2149, 0.5, 0.2063], ["Ir", "1a", 0, 0, 0], ["Te", "1f", 0, 0.5, 0.5], ["Te", "1g", 0.5, 0, 0.5], ["Se", "1e", 0.5, 0.5, 0]], "relaxed_in": "r²SCAN+rVV10", "starting_structure": "a calculated one from the Alexandria database"}, "values": {"unscreened_plasma_energy_of_free_electrons_eV": 2.3, "least_unscreened_plasma_energy_over_polarisations_eV": 1.84, "polarisation_of_plasmon_and_onset": "in the direction in which the crystal conducts best", "lowest_plasmon_eV": 13.43, "interband_onset_eV": null, "reflectance_percent": {"450 nm": 36, "550 nm": 29, "633 nm": 24, "650 nm": 24}, "permittivity_at_633_nm": {"ε1": 6.9, "ε2": 3.8}, "interband_ε2": {"0.5 eV": 34, "0.75 eV": 15, "1 eV": 7.0, "1.25 eV": 4.1, "1.5 eV": 4.9, "2 eV": 3.7, "3 eV": 9.3, "5 eV": 10}, "colour_CIELAB": {"L*": 61, "a*": -3, "b*": -9, "C*": 10}, "sunlight_absorbed_by_an_opaque_piece_percent": 65, "daylight_through_a_10_nm_film_percent": 56, "width_of_hyperbolic_range_eV": 0.0, "absorption_of_a_small_sphere_in_water_um2_per_um3": {"400 to 700 nm": 9.1, "700 to 1350 nm": 11}, "mean_interband_ε2_from_800_to_2500_nm": 11}, "ground_state": {"method": "r²SCAN+rVV10", "program": "dft", "energy_above_hull_meV_per_atom": 11, "magnetic_order": "none"}, "notes_on_the_results": {"notes": ["The free electrons' plasma energy is 2.30 eV (2.7 along b, 2.3 at 33° from c and 1.8 at 14° from a). The plasmon is given for light polarised in the direction in which the crystal conducts best. That polarisation's ε₁ first rises through zero at 1.31 eV, but with an ε₂ of 4.1 that is too damped to count as a plasmon. With such a loss a zero counts only if its width is under a fifth of its energy, and this one's width is 0.38 eV. The lowest zero that is sharp, or has little loss, is the plasmon at 13.43 eV.", "Up to 8 eV, the mean ε₂ of the transitions between bands has local peaks of 5.6 at 1.6 eV and 11 at 5.2 eV. For light polarised in the direction in which the crystal conducts best, the ε₂ of the transitions between bands is already over 1 at 0.3 eV, the lowest energy that is looked at, so no onset is given. A clear window, in which it stays under 1 just above the plasmon, is looked for only where the plasmon lies under 5 eV.", "At 633 nm, depending on the polarisation, the reflectance runs from 22 to 26%, a contrast of 3 points by the unrounded values.", "Between 0.5 and 5 eV, a small sphere of it in water absorbs with its most prominent peak at 1.10 eV, where its cross-section for each volume is 17 μm² per μm³ and ε is −2.4 + 4.0i for the polarisation that absorbs most. By 5 eV that cross-section has risen further, to 39. The sphere's plasmon needs ε₁ near −3.5 and a small ε₂.", "From 0.49 eV to 1.30 eV, ε₁ is negative for one polarisation and positive for another, and that is the widest of several such stretches. But to count as hyperbolic it has to be larger in size than ε₂ in both, and no such range is 0.05 eV wide. Within that stretch it comes nearest at 1.09 eV, where ε is −5.0 + 7.6i along b and 4.3 + 6.6i at 25° from a."]}, "run_times": {"this_property": ["r²SCAN+rVV10 single point with independent-particle optics (8 atoms, 240 k-points, 120-point k-mesh for the optics, 176 bands, k·p interpolation between the k-points): 49 s on 16 vCPUs (AMD EPYC)."]}}